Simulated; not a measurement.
{"formula": "La2Hf2O7", "space_group": "Fd-3m", "property": "the optical frequencies, with the atoms that move in each", "method": {"name": "lattice dynamics at Γ, starting from the crystal as relaxed in optB86b-vdW", "program": "VASP 6.6.1", "run_in": "optB86b-vdW", "as_run": ["VASP calculated the vibrations at Γ from displacements in optB86b-vdW, for the relaxed crystal."], "in_general": "The harmonic frequencies at the zone centre of the primitive cell are calculated in the ground state's own method and magnetic order, for a metal or an insulator. They leave out the longitudinal shift, anharmonicity and the rest of the zone, so they can't show that a crystal is stable. Against 15 or more crystals' measurements, r²SCAN's and HSE06's highest frequency was typically 2 or 3% off, more if soft. Our DFT code gives the force constants, or VASP the forces on displaced atoms, from which our own scripts take them. The scripts impose the crystal's symmetry and the acoustic sum rule, and find the modes."}, "notes": ["VASP calculated the vibrations at Γ from displacements in optB86b-vdW, for the relaxed crystal."], "values": {"lowest_optical_vibration_at_Γ_in_cm⁻¹": 55, "highest_vibration_at_Γ_without_the_longitudinal_shift_in_cm⁻¹": 751}, "structure": {"origin_choice": 2, "cell": {"a": 10.765}, "sites": [["La", "16c", 0, 0, 0], ["Hf", "16d", 0.5, 0.5, 0.5], ["O", "8a", 0.125, 0.125, 0.125], ["O", "48f", 0.4191, 0.125, 0.125]], "relaxed_in": "optB86b-vdW", "starting_structure": "a calculated one from the Materials Project"}, "notes_on_the_results": {"notes": ["Optical vibrations at Γ in cm⁻¹, each with the element that has the largest share of its kinetic energy: 55 (×3, 97% La), 85 (×3, 50% Hf), 87 (×2, 57% La), 103 (×3, 94% Hf), 130 (×2, 44% O), 133 (×3, 85% La), 164 (×3, 58% Hf), 203 (96% Hf), 230 (×3, 98% O), 240 (×3, 100% O), 258 (85% La), 273 (×3, 98% O), 290 (×3, 56% O), 299 (×3, 100% O), 314 (×2, 100% O), 317 (×2, 50% O), 352 (87% O), 355 (×3, 91% O), 385 (×3, 100% O), 482 (100% O), 496 (×3, 96% O), 504 (×3, 100% O), 565 (×3, 99% O), 580 (×3, 100% O), 751 (×3, 100% O). In a polar crystal these are the transverse frequencies.", "Each element's frequency in cm⁻¹, if one of its atoms moved in every primitive cell, all in step, with the other atoms held, as a root mean square over sites and directions: La 144, Hf 172 and O 424. The root mean square of all the frequencies at Γ, with the three acoustic ones as zero, is 352 cm⁻¹."]}, "run_times": {"this_calculation": ["VASP, optB86b-vdW forces in one displaced cell for Γ phonons, 6 runs (22 atoms, 3×3×3 k-mesh): 3.9 to 7.4 min each on 16 vCPUs, summing to 32 min."]}}